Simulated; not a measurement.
{"formula": "Sr2HoBiO6", "space_group": "P2_1/c", "property": "band gap", "method": {"name": "HSE06, without phonons or spin–orbit coupling, but for the values that name the coupling", "program": "our DFT code", "known_error": "In our tests on six semiconductors with 4f electrons in the core, HSE06's gap was narrower than the measured one, mostly an edge of absorption, by 0.35 eV on average and by up to 0.6."}, "notes": ["Real 4f levels can lie within the gap, and absorb light below it.", "Coordinates of k are in the reciprocal axes of the conventional cell.", "The remaining notes are on the crystal's structure and ground state.", "Ho is calculated as trivalent, with its 4f electrons held in the core, so their moment and levels are left out. Its PAW file is pslibrary's, regenerated with an added f projector that was set by agreement with VASP.", "The ground state's values with spin–orbit coupling are our DFT code's without it, plus the changes that VASP finds in r²SCAN, since our DFT code can't add it with our PAW files that hold 4f electrons in the core."], "structure": {"cell": {"a": 5.882, "b": 5.989, "c": 10.242, "beta": 125.17}, "sites": [["Sr", "4e", 0.2395, 0.042, 0.75], ["Ho", "2a", 0, 0, 0], ["Bi", "2d", 0.5, 0, 0.5], ["O", "4e", 0.1682, 0.2014, 0.4538], ["O", "4e", 0.2533, 0.7147, 0.4516], ["O", "4e", 0.3468, 0.0297, 0.2576]], "relaxed_in": "r²SCAN", "starting_structure": "a calculated one from the Materials Project"}, "values": {"band_gap_eV": 3.77, "gap_type": "indirect", "valence_top_at": "zone-boundary point k = (0.5, 0, −1)", "conduction_bottom_at": "Γ", "least_direct_gap_eV": 4.02, "least_direct_gap_at": "zone-boundary point k = (0.5, 0.5, −0.5)", "band_gap_with_spin_orbit_eV": 3.78, "least_direct_gap_with_spin_orbit_eV": 4.04}, "ground_state": {"method": "r²SCAN", "program": "our DFT code", "energy_above_hull_meV_per_atom": 0, "band_gap_eV": 2.77, "band_gap_with_spin_orbit_eV": 2.78, "magnetic_order_without_4f_moments": "none"}, "notes_on_the_results": {"notes": ["The gap with spin–orbit coupling is HSE06's, plus the 0.01 eV that the coupling adds to the gap in VASP's r²SCAN on this structure. That is only an estimate. The least direct gap with it is estimated in the same way. The coupling can't be added in our DFT code, since our PAW files with 4f electrons in the core are only scalar-relativistic."]}, "run_times": {"this_property": ["Our DFT code, HSE06 single point with band energies (20 atoms, 36 k-points, bands at 9 k-points): 5.6 min on 16 vCPUs (Intel Xeon)."]}}